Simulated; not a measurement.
{"film": "amorphous In–Ga–Zn oxide (In:Ga:Zn = 2:3:1)", "defect": "one added H", "method": "Plane-wave PAW DFT in VASP 6.6.1, with the potentials In_d, Ga_d_GW, Zn, O and H, at 450 eV, in a periodic amorphous cell of about 72 metal atoms, made self-consistent at the one k-point (¼, ¼, ¼). Each run begins with a rough one in PBEsol, which in a charged cell gives a BRMIX warning, as it starts from neutral atoms. Every run is a single point at a structure that r²SCAN relaxed in our DFT code, in a cell that a learned potential had quenched. A defect's structure is a minimum from a search about one site. It needn't be the lowest there, nor its charge the stable one. The cell has one defect for about 100 O, and a uniform background cancels any charge. Its O are matched to the perfect film's by the least movement, which also names any vacant site, and a distance from the defect is from the nearest of that site and its H. r²SCAN and LAK are meta-GGAs, and HSE06 is a screened hybrid. A hyperfine coupling, as ESR or ENDOR sees it, is between the cell's one unpaired electron and a nucleus, with the atoms at rest, scalar relativity and no spin–orbit coupling. It has an isotropic (Fermi contact) part and a dipolar one, and its principal values include both. The core's polarisation is included for O, and left out for the metals. The nuclear g-factors are 5.586 for ¹H, −0.758 for ¹⁷O, 1.231 for ¹¹⁵In, 1.344 for ⁶⁹Ga and 0.350 for ⁶⁷Zn, from PySCF's table. An atom's spin is that within its own sphere, so the atoms' spins add up to less than one, and H's small sphere holds only about 37% of a neutral H atom's. The spread is the share of the atoms over which the spin lies, by the participation ratio of their spins' sizes. The pattern's standard deviation is that in field of all the ESR lines together, resolved splittings included, from the couplings of all the cell's In, Ga and H, taken as those isotopes, over all directions, at a g of 2 and in a much greater field. It isn't one line's width, and where one nucleus gives most of it, ESR may see separate lines. In, Ga and Zn count as bonded to O within 2.65, 2.35 and 2.5 Å, and to H within 2.45, 2.2 and 2.25, and H to O within 1.3.", "film's_making": "The film is modelled by 8 cubic, periodic and stoichiometric cells of 174 atoms, with no surface and no hydrogen of their own. A learned potential cooled each from a melt, at 10 K/ps from 1,900 to 700 K, at no pressure. r²SCAN relaxed the cells to zero pressure, though a cube keeps a shear stress of about 1 GPa, and aged them: it put a vacancy (neutral, and +2) or a proton at each O, or a hydride beside each metal atom, relaxed, undid that and relaxed again, and kept any form that was over 0.04 eV lower with no O–O or metal–metal bond. A wider search can still find lower ones. A sputtered or ALD film isn't made so, and its structure may differ.", "known_errors": "Such a form is almost never the stable one, and many sites have none. Of about 2,100, 99% lay over the mean of the two neighbouring charges in HSE06, and a neutral H atom by 1.7 to 3.2 eV. In eight small radicals in r²SCAN, each element's largest principal values were on average within 3% of those of PySCF with all electrons. In another, whose spin lies in a p orbital of O, r²SCAN's isotropic part there was 50% too large, and HSE06's 4%. At a Zn with spin in its d shell, the core's term that is left out can exceed the isotropic coupling. In six defects' cells in r²SCAN, four k-points moved the largest isotropic coupling by at most 3%, though in three the gap closed, so a larger cell, which wasn't tried, might not hold the electron so. LAK's and HSE06's values are at r²SCAN's structure, and would differ at their own. No second code has repeated a film.", "lab_check": "Against the largest principal values at ten nuclei, of interstitial Zn in ZnSe, H in CaF₂, muonium in MgO and the radicals ZnH, GaO and InO, HSE06's median miss was 5%, with eight within 30%, which passes our bars of 15% and three quarters. r²SCAN's was 5%, and LAK's 6%. But the only Ga and In among them, in GaO and InO, were 46 and 68% too small in HSE06, 30 and 44% in r²SCAN, and 10 and 12% in LAK. We found no measured coupling of a vacancy, or in a film.", "series": "Hyperfine couplings: added H atoms in amorphous In–Ga–Zn oxide (In:Ga:Zn = 2:3:1)", "cell": {"name": "cell 3, site 101", "atoms_with_no_defect": "In24 Ga36 Zn12 O102", "side_Å": 12.95, "film's_density_g/cm³": 5.81}, "charge": "0", "hydrogen_is": "H on metal", "about_this_form": ["This form is a minimum in r²SCAN, but not in HSE06. Relaxing it in HSE06 in our DFT code led to another structure, with a move of 1.6 Å and a formation energy about 2.5 eV lower, whose highest electron lies in the conduction band. All values here, HSE06's included, are at r²SCAN's structure."], "electrons": "one fewer than O²⁻, OH⁻, H⁻ and H₂ need, as with a neutral H atom or a hole on O", "spin's_spread": {"r²SCAN": 0.025, "LAK": 0.024, "HSE06": 0.023}, "atom_with_the_most_spin_in_its_sphere": {"r²SCAN": "O 143", "LAK": "O 143", "HSE06": "O 143"}, "nuclei,_which_are_any_H_and_the_atoms_with_the_most_spin_or_contact_density": [{"nucleus": "¹H of atom 174", "neighbours_(and_how_many_O_each_metal_has)": "Zn at 1.75 Å (4 O), Ga at 2.19 Å (4 O); nearest O at 2.02 and 2.40 Å", "spin_in_s,_p_and_d": {"r²SCAN": "0.197 0.001 0.000", "LAK": "0.198 0.001 0.000", "HSE06": "0.207 0.001 0.000"}, "isotropic_coupling_MHz": {"HSE06": 787}, "principal_values_MHz": {"HSE06": [785, 787, 790]}}, {"nucleus": "¹⁷O of atom 143", "neighbours_(and_how_many_O_each_metal_has)": "Zn at 1.93 Å (4 O), In at 2.09 Å (5 O), In at 2.23 Å (6 O); H at 2.02 Å", "from_the_defect_Å": 2.02, "in_the_perfect_film": "Zn at 1.89 Å (4 O), In at 2.04 Å (4 O), In at 2.20 Å (6 O)", "moved_from_there_Å": 0.14, "spin_in_s,_p_and_d": {"r²SCAN": "0.010 0.278 0.000", "LAK": "0.011 0.301 0.000", "HSE06": "0.011 0.296 0.000"}, "isotropic_coupling_MHz": {"HSE06": -71}, "principal_values_MHz": {"HSE06": [-13, -16, -183]}}, {"nucleus": "¹⁷O of atom 101", "neighbours_(and_how_many_O_each_metal_has)": "Ga at 1.87 Å (4 O), Ga at 1.88 Å (4 O), Zn at 2.03 Å (4 O)", "from_the_defect_Å": 2.4, "in_the_perfect_film": "Ga at 1.85 Å (4 O), Ga at 1.88 Å (4 O), Zn at 2.11 Å (5 O)", "moved_from_there_Å": 0.38, "spin_in_s,_p_and_d": {"r²SCAN": "0.003 0.045 0.000", "LAK": "0.003 0.045 0.000", "HSE06": "0.003 0.042 0.000"}, "isotropic_coupling_MHz": {"HSE06": -21.9}, "principal_values_MHz": {"HSE06": [-12.7, -13.4, -39.5]}}, {"nucleus": "⁶⁷Zn of atom 68", "neighbours": "O at 1.93, 1.95, 1.95 and 2.29 Å; H at 1.75 Å; nearest metal Ga at 2.88 Å", "from_the_defect_Å": 1.75, "in_the_perfect_film": "O at 1.89, 1.94, 1.96 and 2.34 Å; nearest metal Ga at 2.89 Å", "moved_from_there_Å": 0.09, "spin_in_s,_p_and_d": {"r²SCAN": "-0.008 0.002 0.048", "LAK": "-0.009 -0.001 0.050", "HSE06": "-0.008 0.004 0.040"}, "isotropic_coupling_MHz": {"HSE06": -35.2}, "principal_values_MHz": {"HSE06": [-23.3, -38.1, -44.1]}}, {"nucleus": "¹¹⁵In of atom 13", "neighbours": "O at 2.09, 2.12, 2.13, 2.21 and 2.48 Å; nearest metal Zn at 3.19 Å", "from_the_defect_Å": 2.52, "in_the_perfect_film": "O at 2.04, 2.10, 2.14 and 2.17 Å; nearest metal Zn at 3.15 Å", "moved_from_there_Å": 0.23, "spin_in_s,_p_and_d": {"r²SCAN": "-0.004 -0.005 0.000", "LAK": "-0.006 -0.006 0.000", "HSE06": "-0.005 -0.005 0.000"}, "isotropic_coupling_MHz": {"HSE06": -130}, "principal_values_MHz": {"HSE06": [-127, -129, -134]}}, {"nucleus": "¹¹⁵In of atom 15", "neighbours": "O at 2.08, 2.08, 2.20, 2.23, 2.29 and 2.50 Å; nearest metal Ga at 3.03 Å", "from_the_defect_Å": 3.99, "in_the_perfect_film": "O at 2.08, 2.08, 2.20, 2.24, 2.27 and 2.55 Å; nearest metal Ga at 3.03 Å", "moved_from_there_Å": 0.07, "spin_in_s,_p_and_d": {"r²SCAN": "-0.001 0.001 0.004", "LAK": "-0.002 0.001 0.003", "HSE06": "-0.001 0.002 0.004"}, "isotropic_coupling_MHz": {"HSE06": -43.5}, "principal_values_MHz": {"HSE06": [-32.9, -48.3, -49.3]}}, {"nucleus": "⁶⁹Ga of atom 32", "neighbours": "O at 1.82, 1.83, 1.88 and 1.91 Å; H at 2.19 Å; nearest metal Ga at 3.06 Å", "from_the_defect_Å": 2.19, "in_the_perfect_film": "O at 1.82, 1.82, 1.85 and 1.89 Å; nearest metal Ga at 3.02 Å", "moved_from_there_Å": 0.04, "spin_in_s,_p_and_d": {"r²SCAN": "-0.004 -0.002 0.007", "LAK": "-0.004 -0.002 0.007", "HSE06": "-0.004 -0.001 0.007"}, "isotropic_coupling_MHz": {"HSE06": -76.8}, "principal_values_MHz": {"HSE06": [-67.9, -80.3, -82.2]}}], "ESR_pattern's_standard_deviation_mT": {"whole": {"r²SCAN": 19.1, "LAK": 21.0, "HSE06": 20.4}, "without_the_nucleus_that_adds_most": {"r²SCAN": 13.3, "LAK": 15.2, "HSE06": 14.7}}, "run_times": ["r²SCAN single point with spin, and hyperfine couplings, in VASP (175 atoms): 2,007 s on 16 vCPUs (AMD EPYC).", "LAK single point with spin, and hyperfine couplings, in VASP (175 atoms): 1,716 s on 16 vCPUs (Intel Xeon).", "HSE06 single point with spin, and hyperfine couplings, in VASP (175 atoms): 4,747 s on 32 vCPUs (AMD EPYC)."]}